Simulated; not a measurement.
{"property": "hyperfine couplings of a paramagnetic defect, as ESR and ENDOR would see them", "host": "silicon", "formula": "Si", "defect": "Zn on a site of Si next to an interstitial Cr", "symbol": "Zn_Si–Cr_i", "charge": -1, "spin_S": "5/2", "method": "Every coupling is calculated by DFT, and not measured, in the plane-wave PAW program VASP 6.6.1 (a patched build), with the tensors as in Szász, Hornos, Marsman and Gali (Phys. Rev. B 88, 075202). Each is under its method's name: the screened hybrid HSE06; DD-PBE0, an unscreened hybrid with a share of 1/ε∞ = 0.089 of exact exchange (with ε∞ from HSE06 in our DFT code); the meta-GGA r²SCAN; or the GGA PBEsol. With less exact exchange a trapped carrier tends to spread further. The cell has 216 sites, on r²SCAN's lattice from our DFT code, with the Γ point alone, a cutoff of 400 eV and the PAW files Cr_pv, Si_GW and Zn_GW. The starting structure and the spin came from an earlier search over sites, shapes and spins, in r²SCAN and HSE06 in our DFT code. HSE06 relaxed it at that spin, aiming at forces under 0.05 eV/Å. Each method was then made self-consistent at that one structure and spin, from HSE06's orbitals. To show the one k-point's error, which is probably smaller in the hybrids, PBEsol was also run on a 2×2×2 Monkhorst–Pack mesh. The contact term includes VASP's perturbative term for the core's polarisation at Cr, which VASP finds with a GGA's potential in every method. It leaves out the frozen core's polarisation at Si and Zn. No zero-field splitting is given, since this method can't give one for spins on heavier atoms or on separate anions. The calculation is scalar-relativistic, with no spin–orbit coupling, and so has no g shift and no orbital term. It has no vibrations either. Nuclear spins, moments and abundances are from EasySpin's table, after Stone (IAEA INDC(NDS)-0658 and 0650). For Zn the quadrupole moment is from Stone's later table (INDC(NDS)-0833).", "lab_check": "For transition-metal guests' own nuclei, the method missed its check against 28 measured couplings: HSE06's median error in a coupling's size was 39%, with 8 within 30%. DD-PBE0's was 39%, r²SCAN's 51% and PBEsol's 48%. Even the 16 d³ and d⁵ ions of V to Fe, which have little orbital moment, were all too small in size in HSE06, by 30 to 57%. The 5 d⁷ and d⁸ ions of Co, Ni and Cu, whose orbital term is left out, were all too large, by 15 to 216%. For nuclei other than transition-metal guests' own, the method passed its check against 73 measured couplings of 45 centres: HSE06's median error in a coupling's size was 7%, with 65 within 30%. DD-PBE0's was 7%, r²SCAN's 10% and PBEsol's 19%. HSE06's median error in 16 measured quadrupole couplings' sizes was 8%, and 58 of 71 centres had the point group of their source's model. Signs weren't checked, and many of the measured values were read from abstracts or from others' tables. Another 8 measured centres have no finished calculation.", "known_error": "In tests in HSE06 on a few centres, the largest coupling of the atom with the most spin changed by up to 7% in a cell twice as large (5 centres, in SiC, AlN, Si₃N₄ and HfO₂), by up to 3% with a higher cutoff and finer grids (9 centres), and by under 1% when relaxed further (10). In the first two of those tests, weaker couplings changed by up to 11% and 6%. All of those were at the Γ point. For five more centres in smaller cells of InGaZnO₄, In₂O₃ and ZnO, three of them at a mean-value point, the higher cutoff and finer grids changed none by over 4%. In narrower gaps the spin reaches further, and the errors are larger: for Se⁺ in Si, in PBEsol, 512 sites on a mesh changed the nearest Si's coupling by about 20%, and a weaker one by over a factor of two. Each PAW file was tested on a few small radicals or free ions, against all-electron X2C in PySCF in the same functional, with the coupling's operator by our own code. Each isotope below has VASP's error in a for the worst test with s-like spin, and for the worst with pure p or d spin, whose a comes from polarisation alone, where there was such a test. Those errors are percentages of the all-electron HSE06 value, and a positive one lies on the side away from zero. With p or d spin, much of r²SCAN's and PBEsol's difference from HSE06 in a is this error in the core's treatment, so b and the atoms' spins compare the functionals more fairly. The field gradients weren't tested in that way. Quadrupole couplings of B, Zn, Ga, Ge and In may be somewhat off. Searching 61 defects again, with three times the random moves, found a lower state at 7 of their 183 stable charges (4%).", "definitions": "Couplings are for H = S·A·I, with the state's whole spin S, and include the sign of the isotope's magnetic moment. The isotropic part a is the contact term. The axial part b is half of the dipolar principal value of largest size, so an axial tensor has a + 2b along its axis and a − b across it. At g = 2, 28.0 MHz splits a line by 1 mT. Vzz is the electric field gradient's principal value of largest size, and η is |Vxx − Vyy|/|Vzz|. In the methods other than HSE06, b and Vzz are from the principal values whose axes lie nearest to HSE06's. An atom's spin is the net spin, in electrons, of all the space that is nearer to it than to any other atom, so a vacancy's is shared among its neighbours. The parts by angular momentum are those within its PAW sphere, which misses much of a diffuse orbital and can take in some of a neighbour's. Places are in Å from the defect's middle. They and the axes are in the Cartesian frame of the primitive cell below. A small v is a vacancy.", "notes": ["Spin lies in the d shell of Cr. Except in high-spin d⁵ and octahedral d³, the missing orbital term can change its couplings by up to a factor of three, or even their sign."], "structure_in_HSE06": {"in_words": "One Zn lies on a 4-fold site of Si, with 4 Si at 2.28 to 2.45 Å and 1 Cr at 2.48 Å. One Cr lies between the sites, with 1 Zn at 2.48 Å and 9 Si at 2.51 to 2.78 Å. Those two atoms are 2.48 Å apart.", "atoms_as_element_x_y_z_spin": ["Zn 0.72 0.71 -0.72 0.05", "Cr -0.72 -0.71 0.72 3.94", "Si 2.04 2.03 -2.03 -0.01", "Si 1.97 -0.77 0.77 0.05", "Si -0.77 -0.77 -1.96 0.05", "Si -0.77 1.96 0.77 0.05", "Si -2.19 0.68 2.19 0.09", "Si -2.19 -2.19 -0.68 0.09", "Si 0.68 -2.19 2.19 0.09", "Si -3.49 -0.77 0.77 0.05", "Si -0.76 -0.77 3.49 0.05", "Si -0.76 -3.49 0.76 0.05"]}, "spin_on_all_atoms_by_element": {"HSE06": {"Cr": 3.94, "Si": 1.01, "Zn": 0.05}, "DD-PBE0": {"Cr": 3.6, "Si": 1.34, "Zn": 0.06}, "r²SCAN": {"Cr": 3.65, "Si": 1.3, "Zn": 0.05}, "PBEsol": {"Cr": 3.03, "Si": 1.91, "Zn": 0.06}, "PBEsol on the mesh": {"Cr": 3.3, "Si": 1.64, "Zn": 0.06}}, "isotopes": {"⁵³Cr": {"I": "3/2", "γ/2π_MHz/T": -2.411, "Q_barn": -0.15, "natural_abundance_percent": 9.501, "tests_on_radicals": {"with pure d spin": {"all_electron_a_in_HSE06_MHz": 62.9, "VASP's_error_percent": {"HSE06": 1, "r²SCAN": 27, "PBEsol": 7}}}}, "⁶⁷Zn": {"I": "5/2", "γ/2π_MHz/T": 2.669, "Q_barn": 0.122, "natural_abundance_percent": 4.1, "tests_on_radicals": {"with s-like spin": {"all_electron_a_in_HSE06_MHz": 577, "VASP's_error_percent": {"HSE06": -2, "r²SCAN": -1, "PBEsol": 0}}, "VASP's_error_in_b_in_HSE06_percent": 3}}, "²⁹Si": {"I": "1/2", "γ/2π_MHz/T": -8.465, "natural_abundance_percent": 4.6832, "tests_on_radicals": {"with s-like spin": {"all_electron_a_in_HSE06_MHz": -416, "VASP's_error_percent": {"HSE06": 1, "r²SCAN": -5, "PBEsol": 2}}, "with pure p spin": {"all_electron_a_in_HSE06_MHz": -145, "VASP's_error_percent": {"HSE06": 3, "r²SCAN": -15, "PBEsol": 8}}, "VASP's_error_in_b_in_HSE06_percent": -1}}}, "about_the_shells": "No symmetry was imposed on the runs. The approximate point group has those of the crystal's operations that keep the nearby atoms within 0.07 Å (0.2 Å in a flexible network, if its bonds match), and the main spins and their couplings within 15%, in HSE06 or on a mesh if one was run. Spins and tensors are averaged over it, since the supercell and its k-point often have less symmetry than the defect. Where they split like nuclei by more than that, the group found is too low. A shell is the nuclei of one element that lie about as far from the defect's middle and whose principal values match within about 5% of the largest, by symmetry or by chance. Its values are their mean, and its place, neighbours and axis are those of one of them. Only the defect's own atoms, those with the most spin and the most strongly coupled are given, and none that lies nearly as close to the defect's image in the next cell. The values are for one frozen structure, whose spin can be gathered on fewer atoms than ESR finds. A real centre that hops or tunnels between like distortions shows their average, and one on another of the host's sites may differ.", "approximate_point_group": "C3v", "shells": [{"nucleus": "⁵³Cr", "count": 1, "role": "the defect's own and the one with the most spin in HSE06", "place_Å": "-0.72 -0.71 0.72", "neighbours": "1 Zn at 2.48 Å and 9 Si at 2.51 to 2.78 Å", "spin_on_each_atom": {"HSE06": 3.941, "DD-PBE0": 3.599, "r²SCAN": 3.648, "PBEsol": 3.03, "PBEsol on the mesh": 3.302}, "spin_in_its_sphere_in_HSE06": {"s": 0.035, "p": 0.041, "d": 3.681}, "isotropic_a_MHz": {"HSE06": 16.1, "DD-PBE0": 13.1, "r²SCAN": 5.54, "PBEsol": 10.7, "PBEsol on the mesh": 11.8}, "core's_part_of_a_in_HSE06_MHz": 42.2, "axial_b_MHz": {"HSE06": -0.06, "DD-PBE0": 0.22, "r²SCAN": 0.19, "PBEsol": 0.74, "PBEsol on the mesh": 0.34}, "principal_values_in_HSE06_MHz": [16.2, 16.2, 16.0], "axis_of_b_in_HSE06": "0.58 0.58 -0.58", "quadrupole_coupling_eQVzz/h_MHz": {"HSE06": 5.46, "DD-PBE0": 5.01, "r²SCAN": 5.03, "PBEsol": 4.39, "PBEsol on the mesh": 5.52}, "η_in_HSE06": 0.0}, {"nucleus": "⁶⁷Zn", "count": 1, "role": "the defect's own", "place_Å": "0.72 0.71 -0.72", "from_the_nearest_atom_with_the_most_spin_Å": 2.48, "neighbours": "4 Si at 2.28 to 2.45 Å and 1 Cr at 2.48 Å", "spin_on_each_atom": {"HSE06": 0.047, "DD-PBE0": 0.057, "r²SCAN": 0.05, "PBEsol": 0.057, "PBEsol on the mesh": 0.062}, "spin_in_its_sphere_in_HSE06": {"s": -0.002, "p": 0.009, "d": 0.006}, "isotropic_a_MHz": {"HSE06": -2.33, "DD-PBE0": -1.24, "r²SCAN": -1.25, "PBEsol": 0.84, "PBEsol on the mesh": -0.82}, "axial_b_MHz": {"HSE06": 0.03, "DD-PBE0": -0.1, "r²SCAN": -0.11, "PBEsol": -0.11, "PBEsol on the mesh": -0.14}, "principal_values_in_HSE06_MHz": [-2.36, -2.36, -2.28], "quadrupole_coupling_eQVzz/h_MHz": {"HSE06": -20.1, "DD-PBE0": -21.3, "r²SCAN": -21.3, "PBEsol": -24.1, "PBEsol on the mesh": -21.8}, "η_in_HSE06": 0.0}, {"nucleus": "²⁹Si", "count": 3, "place_Å": "-2.19 -2.19 -0.68", "from_the_nearest_atom_with_the_most_spin_Å": 2.51, "neighbours": "4 Si at 2.32 to 2.41 Å and 1 Cr at 2.51 Å", "spin_on_each_atom": {"HSE06": 0.089, "DD-PBE0": 0.108, "r²SCAN": 0.105, "PBEsol": 0.125, "PBEsol on the mesh": 0.118}, "spin_in_its_sphere_in_HSE06": {"s": -0.005, "p": 0.013, "d": 0.011}, "isotropic_a_MHz": {"HSE06": 9.87, "DD-PBE0": 8.5, "r²SCAN": 8.9, "PBEsol": 5.71, "PBEsol on the mesh": 5.79}, "axial_b_MHz": {"HSE06": 0.65, "DD-PBE0": 0.89, "r²SCAN": 0.9, "PBEsol": 1.09, "PBEsol on the mesh": 0.91}, "principal_values_in_HSE06_MHz": [11.2, 9.57, 8.88], "axis_of_b_in_HSE06": "0.64 0.64 0.44"}, {"nucleus": "²⁹Si", "count": 3, "place_Å": "1.99 -3.55 3.55", "from_the_nearest_atom_with_the_most_spin_Å": 4.83, "neighbours": "4 Si at 2.32 to 2.36 Å", "spin_on_each_atom": {"HSE06": 0.018, "DD-PBE0": 0.025, "r²SCAN": 0.023, "PBEsol": 0.036, "PBEsol on the mesh": 0.033}, "spin_in_its_sphere_in_HSE06": {"s": 0.004, "p": 0.002, "d": 0.002}, "isotropic_a_MHz": {"HSE06": -8.08, "DD-PBE0": -9.31, "r²SCAN": -9.59, "PBEsol": -9.73, "PBEsol on the mesh": -9.52}, "axial_b_MHz": {"HSE06": -0.4, "DD-PBE0": -0.52, "r²SCAN": -0.47, "PBEsol": -0.67, "PBEsol on the mesh": -0.6}, "principal_values_in_HSE06_MHz": [-8.87, -7.69, -7.68], "axis_of_b_in_HSE06": "0.58 -0.58 0.58"}, {"nucleus": "²⁹Si", "count": 3, "caution": "Some of these results are doubtful; see the notes after them.", "place_Å": "1.97 -0.77 0.77", "from_the_nearest_atom_with_the_most_spin_Å": 2.68, "neighbours": "3 Si at 2.34 to 2.38 Å, 1 Zn at 2.45 Å and 1 Cr at 2.68 Å", "spin_on_each_atom": {"HSE06": 0.051, "DD-PBE0": 0.063, "r²SCAN": 0.059, "PBEsol": 0.067, "PBEsol on the mesh": 0.069}, "spin_in_its_sphere_in_HSE06": {"s": -0.002, "p": 0.005, "d": 0.004}, "isotropic_a_MHz": {"HSE06": 4.07, "DD-PBE0": 4.34, "r²SCAN": 4.8, "PBEsol": 5.33, "PBEsol on the mesh": 2.96}, "axial_b_MHz": {"HSE06": -1.56, "DD-PBE0": -1.79, "r²SCAN": -1.9, "PBEsol": -1.94, "PBEsol on the mesh": -1.76}, "principal_values_in_HSE06_MHz": [6.04, 5.24, 0.95], "axis_of_b_in_HSE06": "-0.11 -0.70 0.70", "notes_on_the_results": {"caution": ["Between the one k-point and the mesh, PBEsol differs by over a third in this shell's largest hyperfine coupling, so every method is rough there."]}}, {"nucleus": "²⁹Si", "count": 3, "place_Å": "-2.13 -4.85 2.13", "from_the_nearest_atom_with_the_most_spin_Å": 4.59, "neighbours": "4 Si at 2.36 Å", "spin_on_each_atom": {"HSE06": 0.009, "DD-PBE0": 0.011, "r²SCAN": 0.009, "PBEsol": 0.013, "PBEsol on the mesh": 0.013}, "spin_in_its_sphere_in_HSE06": {"s": 0.002, "p": 0.001, "d": 0.001}, "isotropic_a_MHz": {"HSE06": -3.57, "DD-PBE0": -4.31, "r²SCAN": -4.44, "PBEsol": -4.59, "PBEsol on the mesh": -4.89}, "axial_b_MHz": {"HSE06": -0.19, "DD-PBE0": -0.15, "r²SCAN": -0.13, "PBEsol": -0.1, "PBEsol on the mesh": -0.14}, "principal_values_in_HSE06_MHz": [-3.95, -3.46, -3.3], "axis_of_b_in_HSE06": "0.46 0.75 -0.46"}, {"nucleus": "²⁹Si", "count": 3, "place_Å": "0.60 -4.84 -0.60", "from_the_nearest_atom_with_the_most_spin_Å": 4.53, "neighbours": "4 Si at 2.36 Å", "spin_on_each_atom": {"HSE06": 0.009, "DD-PBE0": 0.01, "r²SCAN": 0.009, "PBEsol": 0.011, "PBEsol on the mesh": 0.011}, "spin_in_its_sphere_in_HSE06": {"s": 0.002, "d": 0.001}, "isotropic_a_MHz": {"HSE06": -3.42, "DD-PBE0": -4.53, "r²SCAN": -4.62, "PBEsol": -5.22, "PBEsol on the mesh": -4.02}, "axial_b_MHz": {"HSE06": -0.18, "DD-PBE0": -0.14, "r²SCAN": -0.12, "PBEsol": -0.06, "PBEsol on the mesh": -0.12}, "principal_values_in_HSE06_MHz": [-3.77, -3.33, -3.16], "axis_of_b_in_HSE06": "-0.47 0.75 0.47"}, {"nucleus": "²⁹Si", "count": 3, "place_Å": "-3.49 -0.77 0.76", "from_the_nearest_atom_with_the_most_spin_Å": 2.77, "neighbours": "4 Si at 2.36 to 2.41 Å and 1 Cr at 2.77 Å", "spin_on_each_atom": {"HSE06": 0.052, "DD-PBE0": 0.061, "r²SCAN": 0.057, "PBEsol": 0.065, "PBEsol on the mesh": 0.065}, "spin_in_its_sphere_in_HSE06": {"s": -0.001, "p": 0.004, "d": 0.005}, "isotropic_a_MHz": {"HSE06": 1.5, "DD-PBE0": 2.63, "r²SCAN": 3.25, "PBEsol": 1.95, "PBEsol on the mesh": 1.61}, "axial_b_MHz": {"HSE06": -1.27, "DD-PBE0": -1.34, "r²SCAN": -1.43, "PBEsol": -1.37, "PBEsol on the mesh": -1.28}, "principal_values_in_HSE06_MHz": [3.02, 2.51, -1.03], "axis_of_b_in_HSE06": "0.00 0.71 0.71"}], "agreement_between_methods": {"about": "Each is against HSE06. The overlap is 1 − Σ|s − s′|/Σ(|s| + |s′|) over all atoms, and is 1 where their spins are the same. The counts and the mean are over the shells above that have a principal value of 5 MHz or more in HSE06, and the mean is of the changes' sizes, in the principal value whose axis lies nearest to that of HSE06's largest.", "DD-PBE0": {"overlap_of_the_atoms'_spins": 0.93, "shells_with_the_same_sign_of_a": "4 of 4", "same_strongest_shell": true, "mean_change_in_the_largest_principal_value_percent": 13}, "r²SCAN": {"overlap_of_the_atoms'_spins": 0.94, "shells_with_the_same_sign_of_a": "4 of 4", "same_strongest_shell": false, "mean_change_in_the_largest_principal_value_percent": 27}, "PBEsol": {"overlap_of_the_atoms'_spins": 0.82, "shells_with_the_same_sign_of_a": "4 of 4", "same_strongest_shell": true, "mean_change_in_the_largest_principal_value_percent": 31}}, "host_crystal": {"space_group": "Fd-3m", "primitive_cell_Å": ["0.0000 2.7221 -2.7221", "-2.7221 -2.7221 0.0000", "0.0000 2.7221 2.7221"], "supercell_matrix": [[-3, -6, -3], [-3, 0, 3], [-3, 0, -3]], "nearest_image_Å": 16.3}, "run_times": ["a rough start in PBEsol or PBEsol+U, an HSE06 relaxation, and the couplings in HSE06 and then in the three other methods, and in PBEsol on a mesh, in VASP (217 atoms): 9,639 s on 32 vCPUs (AMD EPYC)."]}